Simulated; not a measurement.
{"formula": "Sb2Se3", "space_group": "Pnma", "property": "point defect", "of": {"defect": "As on Sb's site", "site": ["Sb", "4c", 0.3552, 0.25, 0.9615]}, "method": {"name": "DD-RSH-CAM supercell at one k-point, with the atoms relaxed from where r²SCAN+rVV10 left them after a search in PBEsol, and corrected for its size, with r²SCAN+rVV10's changes of energy in a larger supercell of 120 atoms", "program": "VASP 6.6.1, with our DFT code for the band gap and the permittivities, and pydefect 0.10.1 for the correction", "known_error": "This sort of defect wasn't checked systematically, but donors' levels deeper than 0.1 eV were 0.4 eV from measured ones on average, and anion vacancies' 0.2 eV; those tests had no larger supercell and no relaxation in the hybrid. This method failed a later check on impurities of many sorts, though it would have passed without the cases in Ge. It missed 6 of 24 measured levels, and we allowed at most a fifth. With each missed one put at a band edge, it was off by 19% of the gap on average, and a guess of mid-gap by 28%. That leaves out 82 more, which it hadn't settled or hadn't been run for. Of the 17 in hosts other than Ge it missed 3, and was off by 14%, against that guess's 25%."}, "notes": ["An electron that might trap itself beside it wasn't sought. Only the nearest neighbours are listed, so longer bonds may be left out. An element's sites are numbered in the order in which the structure lists them.", "The remaining notes are on the crystal's structure and ground state.", "Without spin–orbit coupling, a narrow gap in r²SCAN+rVV10 of a compound of Sb, Te, Hg or Tl can be too wide as well as too narrow."], "values": {"host_band_gap_eV": 1.38, "stable_charges": [0], "transition_levels": []}, "structure": {"cell": {"a": 12.011, "b": 3.989, "c": 11.603}, "sites": [["Sb", "4c", 0.0302, 0.25, 0.1709], ["Sb", "4c", 0.3552, 0.25, 0.9615], ["Se", "4c", 0.0531, 0.25, 0.6287], ["Se", "4c", 0.2104, 0.25, 0.306], ["Se", "4c", 0.3721, 0.25, 0.5542]], "relaxed_in": "r²SCAN+rVV10", "starting_structure": "a measured one from the Crystallography Open Database"}, "ground_state": {"method": "r²SCAN+rVV10", "program": "our DFT code", "energy_above_hull_meV_per_atom": 0, "magnetic_order": "none"}, "notes_on_the_results": {"notes": ["Charges from +2 to −2 were calculated, in a supercell of 60 atoms whose images lie 11.6 Å apart. There, at one mean-value k-point, away from Γ, VASP relaxed 62 defect structures with PBEsol, and then, with r²SCAN+rVV10, the best at each charge that the defect held. A relaxation stops, often at its first step in the second functional, once it is predicted to gain under 4 meV more in the first or 8 meV in the second, and that gain is counted. One that runs out of steps may have up to 50 meV left. The size correction (after Kumagai and Oba) uses a static permittivity of 13 to 111 by axis. Each of two sites of Sb had its own search through the charges. The numbers here are for the site Sb2, on which the defect costs least in r²SCAN+rVV10, to within 0.1 eV, in mid-gap.", "VASP then relaxed the perfect cell and three of the defect's structures in DD-RSH-CAM, on the same lattice but without dispersion forces. The perfect cell's atoms moved by up to 0.07 Å, which gained 0.55 eV, and the defect's structures were given the same moves beforehand. The valence-band top is the perfect cell's highest level, moved by r²SCAN's step from its k-point to the true top. The gap of 1.38 eV is DD-RSH-CAM's by our DFT code on r²SCAN's structure, plus the 0.04 eV by which relaxing widened it at the cell's k-point. These values leave out spin–orbit coupling, which narrows the ground state's gap by 0.08 eV. DD-RSH-CAM's share of exact exchange falls from 100% at short range to 7% at long range, which is the inverse of the crystal's electronic permittivity, and is half way between at 0.4 Å.", "With r²SCAN+rVV10, VASP also relaxed the states that are stable or nearly so in a larger supercell, of 120 atoms whose images lie 16.7 Å apart, and corrected them likewise. That changed their energies by −0.01 eV at 0 and +0.17 eV at −2. DD-RSH-CAM wasn't run in that cell, and its energies at those charges are given the same changes.", "The defect is neutral at every Fermi level, with no level found in the gap. No positive state was found to be stable in the gap (though the crossing (+2/0) lies only 0.10 eV inside the valence band). No negative state was found to be stable in the gap (though the crossing (0/−2) lies only 0.19 eV inside the conduction band).", "Counting from the valence-band top, the study from r²SCAN+rVV10's energies, in HSE06's gap of 1.4 eV, has no level in the gap.", "At a charge of 0, it has 5 Se at 2.37 to 3.02 Å, where Sb had 5 Se at 2.54 to 2.95 Å.", "At a charge of +2 it can rearrange, but the best such structure that was found misses being stable by 0.19 eV where it comes nearest: it has 5 Se at 2.37 to 2.77 Å, where Sb had 5 Se at 2.54 to 2.95 Å, and lies 0.5 Å off the site, and 2 Se atoms have moved 0.8 Å off their sites, and two Se have formed a bond of 2.35 Å.", "The defect's own relaxation in DD-RSH-CAM gained 0.04 eV at +2, 0.01 eV at 0 and 0.07 eV at −2.", "The levels on the other site are only for information, and are from r²SCAN+rVV10's energies in the first supercell, counted from HSE06's valence-band top. On Sb1 it costs as much in mid-gap, and has (+2/0) at 0.13 eV.", "The functionals r²SCAN+rVV10, HSE06 and DD-RSH-CAM agree that this defect stays neutral, with no donor or acceptor level. These results aren't independent: each hybrid starts from r²SCAN+rVV10's structures and spins and tries no other charge, and r²SCAN+rVV10 takes HSE06's band edges.", "Across a series of dopants on Sb's site in this crystal, r²SCAN+rVV10, HSE06 and DD-RSH-CAM mostly agree on the trend of the levels that all three give as values. Among 8 dopants, 13 pairs of those levels have the same charges and lie at least 5% of the gap apart in some functional, and all three put 12 of these pairs in the same order. That leaves out any level that one of them doesn't settle, on which they may agree less. On whether a dopant can turn positive, negative, both or neither anywhere in the gap, they agree for 10 of the 10 whose stable charges all three give."]}, "run_times": {"this_property": ["Our DFT code, r²SCAN DFPT permittivity and Born charges with their ground state (20 atoms, 40 k-points, 240-point k-mesh for the density and further k-points of its own for the field's response): 6.2 min on 16 vCPUs (AMD EPYC).", "Our DFT code, RPA@r²SCAN dielectric matrix at one q-point with its ground state (20 atoms, 2 k-points, 2,319 empty bands, 100 eV screening cutoff): 1.7 min on 16 vCPUs (AMD EPYC).", "Our DFT code, DD-RSH-CAM single point (20 atoms, 32 k-points): 3.4 min on 32 vCPUs (AMD EPYC).", "Our DFT code, DD-RSH-CAM's screened stand-in single point with band energies (20 atoms, 32 k-points, bands at 4 k-points): 4.3 min on 32 vCPUs (AMD EPYC).", "Our DFT code, r²SCAN single point (20 atoms, 20 k-points): 16 s on 4 vCPUs (AMD EPYC).", "Our DFT code, r²SCAN single point (20 atoms, 84 k-points): 13 s on 16 vCPUs (AMD EPYC).", "Our DFT code, r²SCAN single point with band energies, 3 runs (20 atoms, 20 k-points): from 10 s (bands at 41 k-points) to 18 s (bands at 59 k-points) on 16 vCPUs (AMD EPYC), summing to 44 s.", "Our DFT code, r²SCAN single point with band energies (20 atoms, 32 k-points, bands at 4 k-points): 24 s on 4 vCPUs (AMD EPYC).", "Our DFT code, HSE06 single point with band energies (20 atoms, 32 k-points, bands at 4 k-points): 4.3 min on 32 vCPUs (AMD EPYC).", "Our DFT code, r²SCAN DFPT Γ-point phonons, permittivity and Born charges with their ground state (20 atoms, 40 k-points, 240-point k-mesh for the density and further k-points of its own for the field's response): 8.1 min on 16 vCPUs (AMD EPYC).", "Our DFT code, r²SCAN DFPT Γ-point phonons with their ground state (20 atoms, 162 k-points): 3.9 min on 16 vCPUs (AMD EPYC).", "pydefect, finite-size charge corrections, 62 runs: 2 to 4 s each on 4 vCPUs, summing to 2.5 min.", "Its runs, timed or not, include those on the perfect crystal, and the semilocal search for the defect's structures."]}}